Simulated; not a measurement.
{"formula": "Ac6NpO12", "space_group": "R-3", "property": "magnetic ground state among collinear orders", "method": {"name": "r²SCAN+U (U = 1 eV on Np)", "program": "dft", "known_error": "Our tests don't give its error for the magnetic order of a compound of Np or Pu, and it can choose the wrong order, or give one to a crystal that really has none."}, "notes": ["The moments are spins alone, and a site's is that within a sphere whose radius is about 0.4 of its atom's shortest bond.", "A label such as O2 counts that element's sites, in the structure's order.", "The values with spin–orbit coupling rest on a further run, with no atom moved and the spins started along c. All the others leave it out. A small change in an actinide's spin doesn't show that the coupling matters little.", "The moments on neptunium are the spins alone, without the orbital moment, which opposes the spin and is usually as large or larger. The real moments on neptunium, and their order, may be quite different, or they may vanish.", "With spin–orbit coupling a gap in r²SCAN+U is usually too narrow, so it needn't be nearer the real one than the gap without."], "caution": "Some of these results are doubtful; see the notes after them.", "structure": {"cell": {"a": 10.789, "c": 10.318}, "sites": [["Ac", "18f", 0.046, 0.2536, 0.6488], ["Np", "3a", 0, 0, 0], ["O", "18f", 0.0379, 0.2273, 0.4046], ["O", "18f", 0.0408, 0.183, 0.8953]], "relaxed_in": "r²SCAN+U (U = 1 eV on Np)", "starting_structure": "a calculated one from the Alexandria database"}, "values": {"magnetic_order": "ferromagnetic", "kind_of_order_is_decided_in_this_method": false, "net_moment_μB_per_formula_unit": 1.0, "magnetisation_T": 0.034, "site_moments_μB": {"Np": 1.09, "O2": -0.05}, "with_spin_orbit": {"sizes_of_spin_moments_μB": {"Np": 1.0}, "net_spin_moment_μB_per_formula_unit": 0.94}, "without_it_on_the_same_k_points": {"sizes_of_spin_moments_μB": {"Np": 1.09}, "net_spin_moment_μB_per_formula_unit": 1.0}, "list_of_orders": [{"order": "spins opposed in all of the Np–Np pairs at 7.12 Å", "energy_meV_per_magnetic_atom": -0.3}, {"order": "spins opposed in 2/3 of the Np–Np pairs at 7.12 Å", "energy_meV_per_magnetic_atom": -0.2}, {"order": "spins opposed in 1/3 of the Np–Np pairs at 7.12 Å", "energy_meV_per_magnetic_atom": -0.1}, {"order": "parallel spins", "energy_meV_per_magnetic_atom": 0}]}, "ground_state": {"method": "r²SCAN+U", "program": "dft", "energy_above_hull_meV_per_atom": 0}, "notes_on_the_results": {"notes": ["By their coarse meshes of k-points, the list's energies can be several meV off.", "The magnetic order is undecided, since the lowest states are too close to rank with confidence. One of them has opposed spins and no net moment, and the values are for another. The spins lie 7.1 Å or more apart and hardly couple, so they would be paramagnetic at all but the lowest temperatures.", "No state is clearly lower than this one, of those found from five collinear starts. The list's distances and energies, per Np, are from rougher runs with fewer k-points, on the structure relaxed from parallel spins. With the full k-points, and relaxed only where that promised a gain, the best other state lies 0.2 meV per Np lower. That is so slight that parallel spins are shown by convention. The list leaves out the state without moments, which lies at +916.", "The electrons with a U may settle in several states, and this is the lowest that a search found in this cell."]}}